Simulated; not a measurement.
{"formula": "BaAg2SnTeS3", "space_group": "P1", "property": "dielectric response", "method": {"name": "r²SCAN perturbation theory for the field, and r²SCAN+rVV10 finite displacements for the vibrations, at 0 K", "program": "dft", "known_error": "In our tests against measurements, in r²SCAN, electronic permittivities over 5, in transition metals' compounds, were typically 16% too high (12 crystals), and static ones under 20 in those compounds were 13% off (10, mostly measured at room temperature)."}, "notes": ["In our tests on crystals that have gaps under 1.5 eV and no Pb or Bi, the electronic permittivity was up to 40% off.", "The indices and the reflectance, at normal incidence, hold well below the gap and above the vibrations, and the polarisability is by Clausius and Mossotti's relation. A single permittivity is a mean over directions, and the single index and the reflectance follow from the mean electronic permittivity. The principal indices are listed lowest first, and the birefringence is their spread.", "Tensors have x along a and y in the plane of a and b, and a Born tensor is that of the atom at its site's listed position, with a row for each direction of the field. An element's sites are numbered in the structure's order.", "The listed frequencies are harmonic, at Γ and transverse, with each degenerate set given once. Stability away from Γ wasn't calculated.", "The static permittivity is for a cell that keeps its shape, so it leaves out any part from a piezoelectric strain.", "The values leave out spin–orbit coupling.", "The remaining notes are on the crystal's structure and ground state.", "r²SCAN+rVV10 puts Cu's and Ag's filled d levels too high, so such a compound's gap is typically 0.6 to 1.1 eV too narrow, and can close."], "caution": "Some of these results are doubtful; see the notes after them.", "values": {"static_permittivity": 16.1, "electronic_permittivity": 6.88, "ionic_permittivity": 9.17, "refractive_index": 2.62, "principal_refractive_indices": [2.47, 2.636, 2.758], "birefringence": 0.288, "reflectance_below_the_gap": 0.201, "electronic_polarisability_Å3_per_formula_unit": 33.9, "static_permittivity_tensor": [[11.3, -1.4, -1.5], [-1.4, 14.3, 4.2], [-1.5, 4.2, 22.5]], "electronic_permittivity_tensor": [[6.43, -0.44, 0.33], [-0.44, 6.8, -0.12], [0.33, -0.12, 7.42]], "born_charges_e": [{"site": "Ag1", "mean": 1.24, "tensor": [[1.06, -0.26, 0.13], [-0.18, 1.34, -0.15], [-0.01, -0.15, 1.31]]}, {"site": "Ag2", "mean": 0.9, "tensor": [[0.77, -0.22, -0.06], [-0.35, 0.57, 0.18], [0.03, -0.02, 1.37]]}, {"site": "Ba", "mean": 2.82, "tensor": [[2.82, 0.07, -0.3], [0.13, 2.85, 0.1], [-0.21, 0.14, 2.79]]}, {"site": "Sn", "mean": 3.09, "tensor": [[2.96, 0.2, 0.32], [0.14, 3.04, -0.14], [0.44, -0.11, 3.27]]}, {"site": "Te", "mean": -1.53, "tensor": [[-1.18, -0.18, -0.07], [-0.09, -1.42, 0.17], [0.07, 0.11, -1.99]]}, {"site": "S1", "mean": -2.27, "tensor": [[-2.62, 0.22, 0.17], [0.24, -2.16, -0.05], [-0.17, 0.06, -2.04]]}, {"site": "S2", "mean": -2.05, "tensor": [[-1.75, -0.1, 0.02], [-0.13, -1.61, 0.28], [0.11, 0.19, -2.78]]}, {"site": "S3", "mean": -2.2, "tensor": [[-2.05, 0.27, -0.21], [0.25, -2.61, -0.38], [-0.25, -0.22, -1.94]]}], "infrared_active_frequencies_cm-1": [26, 41, 47, 54, 63, 72, 76, 87, 108, 115, 128, 147, 157, 170, 181, 186, 211, 270, 329, 343, 347], "permittivity_that_each_adds": [3.34, 0.38, 0.5, 0.09, 0.65, 0.45, 0.06, 0.3, 0.09, 0.4, 0.47, 0.49, 0.07, 0.37, 0.25, 0.31, 0.33, 0.17, 0.09, 0.17, 0.21], "other_optical_frequencies_cm-1": [], "highest_polar_longitudinal_frequency_cm-1": 364}, "structure": {"cell": {"a": 6.389, "b": 6.461, "c": 6.669, "alpha": 112.55, "beta": 114.4, "gamma": 99.25}, "sites": [["Ag", "1a", 0, 0, 0], ["Ag", "1a", 0.3959, 0.3337, 0.018], ["Ba", "1a", 0.2113, 0.6538, 0.5408], ["Sn", "1a", 0.661, 0.1116, 0.4729], ["Te", "1a", 0.0372, 0.5102, 0.9189], ["S", "1a", 0.2908, 0.143, 0.4709], ["S", "1a", 0.6545, 0.1035, 0.1055], ["S", "1a", 0.7195, 0.7677, 0.5132]], "relaxed_in": "r²SCAN+rVV10", "starting_structure": "a calculated one from the Open Quantum Materials Database"}, "ground_state": {"method": "r²SCAN+rVV10", "program": "dft", "energy_above_hull_meV_per_atom": 56, "magnetic_order": "none"}, "notes_on_the_results": {"notes": ["The least direct gap is only 0.91 eV in r²SCAN+rVV10, whose gaps are usually too narrow, so the electronic permittivity and the figures that grow with it may be too large. In our tests r²SCAN's ε∞ was 7% above measurement in GaAs, but 29% in Cu₂O, whose band edge has d states.", "Of the 9.17 that the ions add to the mean permittivity, 3.34 comes from the vibration at 26 cm⁻¹ (kinetic energy 83% Ag). The polar vibrations' mean frequency, weighted by what each adds and taken over inverse squares, is 39 cm⁻¹.", "The lowest optical vibration's kinetic energy is 83% Ag, and the highest one's 80% S and 19% Sn."]}, "run_times": {"this_property": ["r²SCAN+rVV10 finite-difference Γ-point phonons with their ground state, 2 runs (8 atoms): 5.6 min (5×5×5 k-mesh) and 7.1 min (448 k-points) on 16 vCPUs.", "r²SCAN DFPT permittivity and Born charges with their ground state (8 atoms, 5×5×5 k-mesh, further k-points of its own for the field's response): 69 s on 16 vCPUs (Intel Xeon).", "Together these used 3.7 vCPU-hours."]}}